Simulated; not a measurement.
{"formula": "YAg3F7", "space_group": "Cm", "property": "band gap", "method": {"name": "HSE06, without phonons or spin–orbit coupling", "program": "dft", "known_error": "In our tests HSE06 and r²SCAN disagreed on which magnets are half-metals, as on Co₂MnSi and Co₂FeSi, and we have no test of one spin's gap against measurement."}, "notes": ["HSE06 exaggerates a metal's splitting of the spins, and can make a half-metal of one that really has no such gap, or no moments.", "The calculation keeps the crystal's symmetry, so it could miss a gap that needs orbitals or charges to order, or atoms to pair.", "The remaining notes are on the crystal's structure and ground state.", "Without a U, r²SCAN can turn an insulating oxide or halide with moments into a metal.", "r²SCAN can give a metal moments that are too large, or that the real one lacks, and can choose the wrong order."], "caution": "The crystal's structure or ground state is in some doubt; see the notes after the results.", "values": {"band_gap_eV": 0.0, "gap_of_one_spin_eV": 4.07, "sizes_of_the_largest_moments_within_atomic_spheres_μB": {"Ag": 0.28}}, "structure": {"cell": {"a": 8.05, "b": 7.636, "c": 6.444, "beta": 122.92}, "sites": [["Ag", "2a", 0, 0, 0], ["Ag", "4b", 0.0059, 0.2676, 0.4922], ["Y", "2a", 0.4503, 0, 0.9572], ["F", "2a", 0.1223, 0, 0.6839], ["F", "2a", 0.3344, 0, 0.213], ["F", "2a", 0.6806, 0, 0.8762], ["F", "4b", 0.1118, 0.2884, 0.2317], ["F", "4b", 0.3825, 0.2403, 0.7298]], "relaxed_in": "r²SCAN", "starting_structure": "a calculated one from the Alexandria database"}, "ground_state": {"method": "r²SCAN", "program": "dft", "energy_above_hull_meV_per_atom": 70, "band_gap_eV": 0.0, "magnetic_order": "ferromagnetic", "kind_of_order_is_decided_in_this_method": false}, "notes_on_the_results": {"notes": ["The bands touch, cross or nearly do, so any gap is under 0.05 eV.", "The band edges aren't followed once the gap has closed, so how far the bands overlap or have crossed is unknown.", "It is a half-metal in HSE06: the majority spin has a gap of 4.07 eV, with the Fermi level about 0.8 eV above the gap's lower edge.", "In r²SCAN it is a half-metal too.", "The remaining notes are on the crystal's structure and ground state.", "Started from a learned potential's guess instead, DFT relaxes the crystal into another form, with space group Cm and 15.08 Å³ per atom, which is 5 meV per atom lower, and which the energy above the hull doesn't count.", "The magnetic order is undecided, since the lowest states are too close to rank with confidence.", "The ground state's Fermi level lies about 0.2 eV below a gap of about 2.3 eV, with 1 hole between them for every 11 atoms."]}, "run_times": {"this_property": ["HSE06 single point with band energies, 2 runs (11 atoms, 100 k-points, bands at 11 k-points, spin-polarised): 7.3 to 13 min each on 16 vCPUs (AMD EPYC).", "PBEsol+U single point, 2 runs (11 atoms, 18 k-points, spin-polarised): 8 s each on 4 vCPUs (AMD EPYC).", "PBEsol+U search for the lowest filling of the orbitals (11 atoms, 18 k-points, spin-polarised, light settings): 9 s on 4 vCPUs (AMD EPYC).", "Together these used 5.4 vCPU-hours."]}}